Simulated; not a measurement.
{"formula": "Pd2AgSe", "space_group": "Cmcm", "property": "orbital make-up of the electronic states", "method": {"name": "r²SCAN, with Löwdin's projections of the states", "program": "our DFT code", "known_error": "In our tests on 61 crystals, our DFT code and VASP agreed within 0.05 eV on a centre and 1 point on a share nine times in ten, but another choice of orbitals often changes a share by 10 to 60% of itself, and typically moves a centre by 0.1 eV, or by 0.3 for an early metal's d and 0.7 for a metal's p."}, "notes": ["Our DFT code projects the states on free atoms' orbitals, made orthogonal by Löwdin's method, and our own script averages over energy, so counts and shares are approximate.", "A shell's centre is the mean energy of the middle 80% of its filled states, over all its element's atoms, and its marks are the means around their 10% and 90% points. Its count includes its share of the bonds, so a formally empty shell has one too.", "Energies are from the Fermi level, and states are counted down to −12 eV, or −17 for Se 4p. A shell may have gaps between its marks, so its centre is a mean and needn't be a level. Weight in a distant band can pull a mark far out, and the centre too.", "Densities of states are of both spins, and are converged to about 5%, except beside narrow peaks and in dips. Those at the Fermi level are averaged over about 0.1 eV, so beside a steep edge they take in its tail.", "The rest of the states lies in shells that aren't named, such as most elements' outer s, or in no orbital, as between the atoms. Most metals' empty p shells aren't projected on, so their neighbours' counts and shares take in part of that weight.", "These states are calculated without spin–orbit coupling, which would split Se 4p."], "structure": {"cell": {"a": 3.655, "b": 12.866, "c": 5.86}, "sites": [["Pd", "8f", 0, 0.1231, 0.0092], ["Ag", "4c", 0, 0.4849, 0.25], ["Se", "4c", 0, 0.7144, 0.25]], "relaxed_in": "r²SCAN", "starting_structure": "a calculated one from the Alexandria database"}, "values": {"filled_shells": {"Pd 4d": {"electrons_per_atom": 9.3, "centre_eV": -2.72, "lower_mark_eV": -5.1, "upper_mark_eV": -1.2}, "Ag 4d": {"electrons_per_atom": 9.8, "centre_eV": -4.35, "lower_mark_eV": -5.4, "upper_mark_eV": -2.4}, "Se 4p": {"electrons_per_atom": 4.3, "centre_eV": -4.64, "lower_mark_eV": -6.5, "upper_mark_eV": -0.8}}, "states_at_the_fermi_level_per_eV_per_atom": 0.55, "mean_states_per_eV_per_atom_in_ranges_from_the_fermi_level": {"−1.5 to 0 eV": 0.63, "−0.3 to 0 eV": 0.51, "0 to 0.3 eV": 0.52, "0 to 1.5 eV": 0.41}, "shares_at_the_fermi_level_percent": {"Pd 4d": 45, "Se 4p": 33, "Ag 4d": 4, "the rest": 17}, "states_at_the_fermi_level_per_eV_per_atom_of_its_element": {"Pd 4d": 0.49, "Ag 4d": 0.097, "Se 4p": 0.74}}, "ground_state": {"method": "r²SCAN", "program": "our DFT code", "energy_above_hull_meV_per_atom": 106, "magnetic_order": "none"}, "notes_on_the_results": {"notes": ["Within 1.5 eV of the Fermi level the density of states, per eV and atom and averaged over about 0.1 eV, is highest (1.07) at the lower end of that range. Within 1.5 eV of the Fermi level it is lowest (0.14) at the upper end of that range."]}, "run_times": {"this_property": ["Our DFT code, r²SCAN single point with density of states (8 atoms, 600 k-points, 3,971-point k-mesh for the density of states): 24 s on 16 vCPUs (AMD EPYC)."]}}